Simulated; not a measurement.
{"formula": "Pb7O4(BO3)Br3", "space_group": "C2/c", "property": "formation and cohesive energy", "units": {"formation energy": "eV per atom", "cohesive energy": "eV per atom"}, "notes": ["The measured volume is a single paper's, mostly at room temperature, and other papers' can differ from it by 1 or 2%.", "These energies are for 0 K, without zero-point motion, and without spin–orbit coupling unless their method names it.", "The starting structure is a measured one from the Crystallography Open Database, with 72 atoms in the primitive cell.", "A method without structure_from relaxed the crystal itself. Its time sums all of its runs on this crystal, with any search of magnetic orders. A method with structure_from starts from that ground state, whose runs its time leaves out, and so does one with relaxed_again_from, which then relaxes the crystal by its own method. Runs on elements and free atoms, which many crystals share, are mostly left out too. Machines differ, so like runs' times can differ severalfold. K-points are counted before symmetry."], "caution": "Some of these results are doubtful; see the notes after them.", "calculated": {"the local density approximation": [{"method": "LDA", "program": "our DFT code", "notes": ["Its PAW files were made for PBE, and in tests two programs' LDA formation energies typically differed by 0.01 eV per atom, and by 0.02 in oxides."], "values": {"formation energy": -1.443}, "volume_above_measured_percent": -5.7, "vCPU_hours": 1.4, "longest_run": "Our DFT code, LDA relaxation (72 atoms, 30 k-points, 2 steps): 2.5 min on 16 vCPUs (Intel Xeon)"}], "GGAs": [{"method": "BLYP", "program": "our DFT code", "caution": "Some of these results are doubtful; see the notes after them.", "values": {"formation energy": -1.414}, "volume_above_measured_percent": 20.9, "vCPU_hours": 1.9, "longest_run": "Our DFT code, BLYP single point (72 atoms, 9 k-points, spin-polarised): 1.9 min on 16 vCPUs (Intel Xeon)"}, {"method": "PBE", "program": "VASP 6.6.1", "caution": "Some of these results are doubtful; see the notes after them.", "values": {"formation energy": -1.305}, "volume_above_measured_percent": 9.9}, {"method": "PBE", "program": "our DFT code", "caution": "Some of these results are doubtful; see the notes after them.", "values": {"formation energy": -1.306}, "volume_above_measured_percent": 9.7, "vCPU_hours": 1.4, "longest_run": "Our DFT code, PBE relaxation (72 atoms, 9 k-points, 11 steps): 73 s on 16 vCPUs (AMD EPYC)"}, {"method": "PBEsol", "program": "our DFT code", "values": {"formation energy": -1.309}, "volume_above_measured_percent": -0.5, "vCPU_hours": 0.92, "longest_run": "Our DFT code, PBEsol relaxation (72 atoms, 9 k-points, 10 steps): 67 s on 16 vCPUs (AMD EPYC)"}, {"method": "PBEsol", "program": "VASP 6.6.1", "values": {"formation energy": -1.309}, "volume_above_measured_percent": -0.3}, {"method": "revPBE", "program": "our DFT code", "caution": "Some of these results are doubtful; see the notes after them.", "values": {"formation energy": -1.239}, "volume_above_measured_percent": 19.1, "vCPU_hours": 2.1, "longest_run": "Our DFT code, revPBE relaxation (72 atoms, 9 k-points, 16 steps): 3.9 min on 16 vCPUs (AMD EPYC)"}, {"method": "RPBE", "program": "our DFT code", "caution": "Some of these results are doubtful; see the notes after them.", "values": {"formation energy": -1.247}, "volume_above_measured_percent": 22.0, "vCPU_hours": 2.1, "longest_run": "Our DFT code, RPBE relaxation (72 atoms, 9 k-points, 12 steps): 3.4 min on 16 vCPUs (Intel Xeon)"}], "GGAs with dispersion forces": [{"method": "BEEF-vdW", "program": "VASP 6.6.1", "caution": "Some of these results are doubtful; see the notes after them.", "values": {"formation energy": -1.358}, "volume_above_measured_percent": 12.6}, {"method": "optB86b-vdW", "program": "VASP 6.6.1", "values": {"formation energy": -1.389}, "volume_above_measured_percent": 1.3}, {"method": "optB88-vdW", "program": "VASP 6.6.1", "values": {"formation energy": -1.449}, "volume_above_measured_percent": 3.4}, {"method": "PBE+D3", "program": "our DFT code", "values": {"formation energy": -1.327}, "volume_above_measured_percent": 1.9, "vCPU_hours": 1.2, "longest_run": "Our DFT code, PBE+D3 single point (72 atoms, 9 k-points, spin-polarised): 90 s on 16 vCPUs (AMD EPYC)"}, {"method": "rev-vdW-DF2", "program": "VASP 6.6.1", "values": {"formation energy": -1.386}, "volume_above_measured_percent": 2.4}, {"method": "revPBE+D3", "program": "our DFT code", "values": {"formation energy": -1.284}, "volume_above_measured_percent": 1.6, "vCPU_hours": 1.1, "longest_run": "Our DFT code, revPBE+D3 relaxation (72 atoms, 30 k-points, 3 steps): 70 s on 16 vCPUs (AMD EPYC)"}, {"method": "rVV10", "program": "VASP 6.6.1", "values": {"formation energy": -1.419}, "volume_above_measured_percent": 4.4}, {"method": "vdW-DF-cx", "program": "VASP 6.6.1", "values": {"formation energy": -1.34}, "volume_above_measured_percent": -0.7}, {"method": "vdW-DF2", "program": "VASP 6.6.1", "values": {"formation energy": -1.53}, "volume_above_measured_percent": 14.9}, {"method": "vdW-DF3-opt2", "program": "VASP 6.6.1", "values": {"formation energy": -1.402}, "volume_above_measured_percent": 1.3}], "meta-GGAs": [{"method": "LAK", "program": "VASP 6.6.1", "values": {"formation energy": -1.549}, "volume_above_measured_percent": 9.0}, {"method": "MS2", "program": "VASP 6.6.1", "values": {"formation energy": -1.272}, "volume_above_measured_percent": 0.7}, {"method": "revTPSS", "program": "VASP 6.6.1", "notes": ["In our tests this functional took one or more elements, which it isn't run on, to energies that seem too low by over 0.1 eV per atom. A compound could do the same."], "values": {"formation energy": -1.295}, "volume_above_measured_percent": 1.8}, {"method": "r²SCAN", "program": "our DFT code", "values": {"formation energy": -1.462, "cohesive energy": 4.23}, "volume_above_measured_percent": 3.1, "vCPU_hours": 1.2, "longest_run": "Our DFT code, r²SCAN relaxation (72 atoms, 9 k-points, 10 steps): 90 s on 16 vCPUs (Intel Xeon)"}, {"method": "r²SCAN", "program": "VASP 6.6.1", "values": {"formation energy": -1.459, "cohesive energy": 4.21}, "volume_above_measured_percent": 3.2}, {"method": "r²SCAN", "program": "ABINIT 10.8.3", "notes": ["With this program's PAW files, the formation energies of some oxides, nitrides and fluorides lay 0.04 to 0.07 eV per atom from another program's in tests."], "values": {"formation energy": -1.453}, "volume_above_measured_percent": 3.3}, {"method": "r²SCAN+D3", "program": "our DFT code", "values": {"formation energy": -1.471}, "volume_above_measured_percent": 0.2, "vCPU_hours": 0.95, "longest_run": "Our DFT code, r²SCAN+D3 relaxation (72 atoms, 30 k-points, 2 steps): 61 s on 16 vCPUs (AMD EPYC)"}, {"method": "r²SCAN+D4", "program": "our DFT code", "values": {"formation energy": -1.483}, "volume_above_measured_percent": 1.3, "vCPU_hours": 1.3, "longest_run": "Our DFT code, r²SCAN+D4 relaxation (72 atoms, 9 k-points, 10 steps): 89 s on 16 vCPUs (AMD EPYC)"}, {"method": "r²SCAN+rVV10", "program": "our DFT code", "values": {"formation energy": -1.48, "cohesive energy": 4.39}, "volume_above_measured_percent": -0.8, "vCPU_hours": 1.2, "longest_run": "Our DFT code, r²SCAN+rVV10 relaxation (72 atoms, 9 k-points, 8 steps): 66 s on 16 vCPUs (AMD EPYC)"}, {"method": "SCAN", "program": "VASP 6.6.1", "values": {"formation energy": -1.366}, "volume_above_measured_percent": 1.6}, {"method": "r²SCAN+rVV10, corrected for spin–orbit coupling", "program": "our DFT code", "structure_from": "r²SCAN+rVV10", "spin_orbit_shift_from": {"formation energy": "r²SCAN+rVV10+SOC in our DFT code"}, "values": {"formation energy": -1.375}, "vCPU_hours": 0.6, "longest_run": "Our DFT code, r²SCAN+rVV10+SOC single point with band energies (72 atoms, 9 k-points, bands at 13 k-points): 2.2 min on 16 vCPUs (AMD EPYC)"}, {"method": "r²SCAN, corrected for spin–orbit coupling", "program": "our DFT code", "structure_from": "r²SCAN", "spin_orbit_shift_from": {"formation energy": "r²SCAN+SOC in our DFT code"}, "values": {"formation energy": -1.356}, "vCPU_hours": 0.58, "longest_run": "Our DFT code, r²SCAN+SOC single point with band energies (72 atoms, 9 k-points, bands at 12 k-points): 2.2 min on 16 vCPUs (AMD EPYC)"}], "hybrid functionals": [{"method": "B3LYP", "program": "our DFT code", "caution": "Some of these results are doubtful; see the notes after them.", "values": {"formation energy": -1.458}, "volume_above_measured_percent": 14.3, "vCPU_hours": 6.0, "longest_run": "Our DFT code, B3LYP relaxation (72 atoms, 4 k-points, 12 steps): 5.3 min on 32 vCPUs (Intel Xeon)"}, {"method": "HSE06", "program": "our DFT code", "values": {"formation energy": -1.31}, "volume_above_measured_percent": 5.8, "vCPU_hours": 5.4, "longest_run": "Our DFT code, HSE06 relaxation (72 atoms, 4 k-points, 8 steps): 3.4 min on 32 vCPUs (AMD EPYC)"}, {"method": "HSE06", "program": "VASP 6.6.1", "values": {"formation energy": -1.344}, "volume_above_measured_percent": 4.1}, {"method": "HSE06+D3", "program": "our DFT code", "values": {"formation energy": -1.314}, "volume_above_measured_percent": -2.9, "vCPU_hours": 4.6, "longest_run": "Our DFT code, HSE06+D3 relaxation (72 atoms, 4 k-points, 8 steps): 4.1 min on 32 vCPUs (Intel Xeon)"}, {"method": "HSEsol", "program": "our DFT code", "values": {"formation energy": -1.327}, "volume_above_measured_percent": -1.2, "vCPU_hours": 43, "longest_run": "Our DFT code, HSEsol relaxation (72 atoms, 4 k-points, 9 steps): 50 min on 32 vCPUs (AMD EPYC)"}, {"method": "PBE0", "program": "our DFT code", "values": {"formation energy": -1.333}, "volume_above_measured_percent": 5.3, "vCPU_hours": 5.2, "longest_run": "Our DFT code, PBE0 relaxation (72 atoms, 4 k-points, 9 steps): 4.1 min on 32 vCPUs (Intel Xeon)"}, {"method": "r²SCAN0", "program": "our DFT code", "values": {"formation energy": -1.446}, "volume_above_measured_percent": 1.9, "vCPU_hours": 4.1, "longest_run": "Our DFT code, r²SCAN0 relaxation (72 atoms, 4 k-points, 8 steps): 3.6 min on 32 vCPUs (AMD EPYC)"}, {"method": "r²SCANh", "program": "our DFT code", "values": {"formation energy": -1.456}, "volume_above_measured_percent": 2.6, "vCPU_hours": 4.7, "longest_run": "Our DFT code, r²SCANh relaxation (72 atoms, 4 k-points, 9 steps): 3.7 min on 32 vCPUs (AMD EPYC)"}, {"method": "HSE06, corrected for spin–orbit coupling", "program": "our DFT code", "structure_from": "HSE06", "spin_orbit_shift_from": {"formation energy": "r²SCAN+SOC in our DFT code"}, "values": {"formation energy": -1.204}, "vCPU_hours": 9.8, "longest_run": "Our DFT code, HSE06+SOC single point with band energies (72 atoms, 4 k-points, bands at 1 k-point): 16 min on 32 vCPUs (Intel Xeon)"}]}, "without_a_value": [{"methods": ["AM05 in VASP"], "why": "It ran, and gave no value of this that we count. Its report says: Elemental O couldn't be calculated in AM05, so there is no formation energy."}, {"methods": ["r²SCAN-L in VASP"], "why": "Our set-up doesn't run it."}, {"methods": ["OFR2 in VASP"], "why": "Our set-up doesn't run it."}], "notes_on_the_results": {"notes_on_several_methods": [{"methods": ["BLYP", "PBE", "revPBE", "RPBE", "BEEF-vdW", "B3LYP"], "note": "Its relaxation moved far from the starting structure, so its bonding may differ from the real crystal's."}]}}